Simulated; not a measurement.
{"formula": "Ba2NpMoO6", "space_group": "C2/m", "property": "effective masses", "method": {"name": "r²SCAN+U without spin–orbit coupling or phonons, as the bare bands' conductivity masses, averaged over each edge's carriers at 300 K", "program": "The DFT code and BoltzTraP2 26.3.1"}, "notes": ["A carrier's mass is the harmonic mean over directions.", "The distance to the next band is the least at one k-point, among the states within 0.1 eV of the edge.", "The moments are held in their order, which a real crystal may have lost at 300 K. Another order, even of nearly the same energy, can halve or double a heavy mass.", "Values are capped at 50 mₑ. A heavier mass is only rough, and the interpolation's noise can make it far too light.", "These masses can depend strongly on the U, and with the same U two codes differed by a quarter in one of our tests. Real carriers in such a crystal may hop as small polarons, which are left out.", "In reality an actinide's 5f bands are much changed by spin–orbit coupling and by correlation, which are left out, so the figures for any edge that is made of them are only a rough guide.", "The remaining notes are on the crystal's structure and ground state.", "A partly filled 5f shell has several states in r²SCAN, and a calculation can end in one that is up to 0.1 eV per atom above the lowest, with another gap and another ranking of the magnetic orders.", "The ground state's moments on neptunium are the spins alone, without the orbital moments that spin–orbit coupling brings. The real moments on neptunium, and their order, may be quite different, or they may vanish.", "r²SCAN puts the filled 5f levels of neptunium too high and the empty ones too low, so the real gap may be much wider than r²SCAN's, as it was by 1.5 to 2 eV in our tests of three dioxides.", "With spin–orbit coupling a gap in r²SCAN+U is usually too narrow, so it needn't be nearer the real one than the gap without.", "r²SCAN+U can choose the wrong magnetic order, or give one to a crystal that really has none."], "caution": "Some of these results are doubtful; see the notes after them.", "values": {"electron_mass_mₑ": 4.3, "electron_masses_by_direction_mₑ": {"normal to the bc plane": 3.7, "along b": 4.4, "along c": 5.0}, "electron_density_of_states_mass_mₑ": 4.3, "effective_density_of_conduction_states_at_300_K_per_cm3": 2.3e+20, "distance_to_the_next_conduction_band_of_its_spin_eV": 0.05, "hole_mass_mₑ": 4.2, "hole_masses_by_direction_mₑ": {"normal to the bc plane": 2.1, "along b": 4.6, "along c": "over 50"}, "hole_density_of_states_mass_mₑ": 5.4, "effective_density_of_valence_states_at_300_K_per_cm3": 3.1e+20, "distance_to_the_next_valence_band_of_its_spin_eV": 0.12}, "structure": {"cell": {"a": 10.33, "b": 5.995, "c": 6.037, "beta": 125.33}, "sites": [["Ba", "4i", 0.2491, 0, 0.7466], ["Np", "2a", 0, 0, 0], ["Mo", "2d", 0, 0.5, 0.5], ["O", "4i", 0.2505, 0, 0.2148], ["O", "8j", 0.0196, 0.2513, 0.2714]], "relaxed_in": "r²SCAN+U (U = 2.7 eV on Mo)", "starting_structure": "a calculated one from the Alexandria database"}, "ground_state": {"method": "r²SCAN+U", "program": "dft", "energy_above_hull_meV_per_atom": 0, "magnetic_order": "antiferromagnetic"}, "notes_on_the_results": {"notes": ["Holes: 2.07 mₑ normal to the bc plane, 4.56 along b and 56 along c, with a harmonic mean of 4.17. Their density-of-states mass, with all bands and valleys, is 5.35 mₑ. At the edge's own wavevector, the next band of its spin lies 0.73 eV lower. Among the states within 0.1 eV of the edge, that vertical distance falls to about 0.12 eV.", "The magnetic cell is twice as large as the crystal's primitive cell. That folds the bands, so the next band can be the same one, brought from another wavevector."], "on_the_method": {"known_error": "We have no test on magnets or on bands as narrow as its electrons' and holes', whose masses depend strongly on the functional and the U, and whose real carriers often hop as small polarons."}}, "run_times": {"this_property": ["r²SCAN+U single point with band energies, 5 runs (20 atoms, 120 k-points, spin-polarised): from 67 s (bands at 63 k-points) to 1.8 min (bands at 289 k-points) on 16 vCPUs (AMD EPYC), summing to 7.1 min.", "BoltzTraP2, band interpolation and Boltzmann transport (20 atoms, 12 bands, 475 irreducible k-points): 6 s on 4 vCPUs (AMD EPYC).", "Together these used 1.9 vCPU-hours."]}}